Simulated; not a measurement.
{"formula": "Bi2In4S9", "space_group": "P-3c1", "property": "infrared spectrum", "method": {"name": "r²SCAN, from the harmonic vibrations at Γ and the Born charges", "program": "dft", "known_error": "In our tests of r²SCAN on 200 measured infrared and Raman lines of 41 crystals, half of the frequencies were within 1.6% and nine in ten within 7%, soft ones worst, but no intensity was compared with a measurement."}, "notes": ["By symmetry, the optical modes are 7A1g + 15Eg, seen in Raman spectra alone; 7A2u + 14Eu, seen in infrared spectra alone; and 7A1u + 8A2g, seen in neither.", "Only a few kinds of bond are examined in naming a mode's motion, so it may also stretch others.", "The lines are at their harmonic, transverse frequencies. Stability away from Γ wasn't calculated. Intensities are areas, averaged over directions and for a mole of the formula as it's written. A relative one has the largest as 100, and is null where symmetry forbids the line. Brackets give the direction of the field that is absorbed. Only the main shares of the kinetic energy are given.", "The values leave out spin–orbit coupling.", "The remaining notes are on the crystal's structure and ground state.", "Without spin–orbit coupling, the gap in r²SCAN of a compound of Pb, Bi or Po can be far wider than the real one, as it is in PbTe and Bi₂Te₃.", "With spin–orbit coupling a gap in r²SCAN is usually too narrow, so it needn't be nearer the real one than the gap without."], "caution": "The crystal's structure or ground state is in some doubt; see the notes after the results.", "values": {"infrared_active_lines": 21, "strongest_line_cm-1": 199, "its_intensity_km_per_mol": 3848, "total_intensity_km_per_mol": 10484, "highest_polar_longitudinal_frequency_cm-1": 313, "lines": [{"frequency_cm-1": 34, "symmetry": "Eg", "relative_intensity": null, "raman_active": true, "kinetic_energy": "Bi 43%, In 38%, S 19%"}, {"frequency_cm-1": 35, "symmetry": "Eu (⊥ c)", "relative_intensity": 0, "raman_active": false, "kinetic_energy": "Bi 47%, In 34%, S 19%"}, {"frequency_cm-1": 50, "symmetry": "Eg", "relative_intensity": null, "raman_active": true, "kinetic_energy": "Bi 79%"}, {"frequency_cm-1": 52, "symmetry": "A2u (∥ c)", "relative_intensity": 0, "raman_active": false, "kinetic_energy": "Bi 46%, In 45%"}, {"frequency_cm-1": 52, "symmetry": "A2g", "relative_intensity": null, "raman_active": false, "kinetic_energy": "Bi 75%, In 17%"}, {"frequency_cm-1": 62, "symmetry": "A1g", "relative_intensity": null, "raman_active": true, "kinetic_energy": "In 58%, Bi 31%"}, {"frequency_cm-1": 63, "symmetry": "A1u", "relative_intensity": null, "raman_active": false, "kinetic_energy": "Bi 44%, In 43%"}, {"frequency_cm-1": 66, "symmetry": "Eu (⊥ c)", "relative_intensity": 0, "raman_active": false, "kinetic_energy": "In 78%"}, {"frequency_cm-1": 67, "symmetry": "A2g", "relative_intensity": null, "raman_active": false, "kinetic_energy": "In 83%"}, {"frequency_cm-1": 75, "symmetry": "Eg", "relative_intensity": null, "raman_active": true, "kinetic_energy": "In 67%, Bi 28%"}, {"frequency_cm-1": 77, "symmetry": "A1g", "relative_intensity": null, "raman_active": true, "kinetic_energy": "In 65%, Bi 31%"}, {"frequency_cm-1": 79, "symmetry": "A1u", "relative_intensity": null, "raman_active": false, "kinetic_energy": "In 44%, Bi 33%, S 23%"}, {"frequency_cm-1": 86, "symmetry": "Eu (⊥ c)", "relative_intensity": 2, "raman_active": false, "kinetic_energy": "In 57%, Bi 34%"}, {"frequency_cm-1": 86, "symmetry": "A2g", "relative_intensity": null, "raman_active": false, "kinetic_energy": "In 81%"}, {"frequency_cm-1": 99, "symmetry": "Eu (⊥ c)", "relative_intensity": 4, "raman_active": false, "kinetic_energy": "In 50%, Bi 42%"}, {"frequency_cm-1": 110, "symmetry": "Eg", "relative_intensity": null, "raman_active": true, "kinetic_energy": "In 75%, Bi 16%"}, {"frequency_cm-1": 121, "symmetry": "Eu (⊥ c)", "relative_intensity": 0, "raman_active": false, "kinetic_energy": "In 50%, S 30%, Bi 20%"}, {"frequency_cm-1": 128, "symmetry": "Eg", "relative_intensity": null, "raman_active": true, "kinetic_energy": "S 59%, In 37%"}, {"frequency_cm-1": 132, "symmetry": "Eg", "relative_intensity": null, "raman_active": true, "kinetic_energy": "In 81%"}, {"frequency_cm-1": 133, "symmetry": "A1g", "relative_intensity": null, "raman_active": true, "kinetic_energy": "In 61%, Bi 33%"}, {"frequency_cm-1": 133, "symmetry": "A2u (∥ c)", "relative_intensity": 26, "raman_active": false, "kinetic_energy": "S 53%, In 35%"}, {"frequency_cm-1": 136, "symmetry": "A2u (∥ c)", "relative_intensity": 26, "raman_active": false, "kinetic_energy": "In 57%, S 43%"}, {"frequency_cm-1": 139, "symmetry": "Eu (⊥ c)", "relative_intensity": 0, "raman_active": false, "kinetic_energy": "S 70%, In 25%"}, {"frequency_cm-1": 145, "symmetry": "A1u", "relative_intensity": null, "raman_active": false, "kinetic_energy": "In 64%, S 27%"}, {"frequency_cm-1": 149, "symmetry": "Eg", "relative_intensity": null, "raman_active": true, "kinetic_energy": "S 54%, In 40%"}, {"frequency_cm-1": 154, "symmetry": "Eg", "relative_intensity": null, "raman_active": true, "kinetic_energy": "S 80%"}, {"frequency_cm-1": 161, "symmetry": "Eu (⊥ c)", "relative_intensity": 5, "raman_active": false, "kinetic_energy": "S 91%", "motion": "stretches In–S"}, {"frequency_cm-1": 164, "symmetry": "Eu (⊥ c)", "relative_intensity": 44, "raman_active": false, "kinetic_energy": "S 82%"}, {"frequency_cm-1": 167, "symmetry": "Eg", "relative_intensity": null, "raman_active": true, "kinetic_energy": "S 83%"}, {"frequency_cm-1": 173, "symmetry": "A1u", "relative_intensity": null, "raman_active": false, "kinetic_energy": "S 56%, In 33%"}, {"frequency_cm-1": 173, "symmetry": "A1g", "relative_intensity": null, "raman_active": true, "kinetic_energy": "S 89%"}, {"frequency_cm-1": 180, "symmetry": "A2g", "relative_intensity": null, "raman_active": false, "kinetic_energy": "S 90%"}, {"frequency_cm-1": 190, "symmetry": "A2u (∥ c)", "relative_intensity": 0, "raman_active": false, "kinetic_energy": "S 80%"}, {"frequency_cm-1": 191, "symmetry": "Eg", "relative_intensity": null, "raman_active": true, "kinetic_energy": "S 95%", "motion": "stretches In–S"}, {"frequency_cm-1": 193, "symmetry": "A2g", "relative_intensity": null, "raman_active": false, "kinetic_energy": "S 93%"}, {"frequency_cm-1": 198, "symmetry": "Eg", "relative_intensity": null, "raman_active": true, "kinetic_energy": "S 97%", "motion": "stretches In–S"}, {"frequency_cm-1": 199, "symmetry": "Eu (⊥ c)", "relative_intensity": 100, "raman_active": false, "kinetic_energy": "S 91%", "motion": "stretches Bi–S and In–S"}, {"frequency_cm-1": 204, "symmetry": "Eu (⊥ c)", "relative_intensity": 9, "raman_active": false, "kinetic_energy": "S 89%", "motion": "stretches In–S"}, {"frequency_cm-1": 225, "symmetry": "A2u (∥ c)", "relative_intensity": 40, "raman_active": false, "kinetic_energy": "S 95%", "motion": "stretches In–S"}, {"frequency_cm-1": 225, "symmetry": "Eg", "relative_intensity": null, "raman_active": true, "kinetic_energy": "S 92%", "motion": "stretches In–S and Bi–S"}, {"frequency_cm-1": 230, "symmetry": "Eu (⊥ c)", "relative_intensity": 1, "raman_active": false, "kinetic_energy": "S 91%", "motion": "stretches In–S"}, {"frequency_cm-1": 251, "symmetry": "A1u", "relative_intensity": null, "raman_active": false, "kinetic_energy": "S 95%", "motion": "stretches Bi–S"}, {"frequency_cm-1": 252, "symmetry": "A1g", "relative_intensity": null, "raman_active": true, "kinetic_energy": "S 96%", "motion": "stretches Bi–S"}, {"frequency_cm-1": 256, "symmetry": "Eu (⊥ c)", "relative_intensity": 11, "raman_active": false, "kinetic_energy": "S 93%", "motion": "stretches In–S"}, {"frequency_cm-1": 265, "symmetry": "Eu (⊥ c)", "relative_intensity": 0, "raman_active": false, "kinetic_energy": "S 95%", "motion": "stretches In–S and Bi–S"}, {"frequency_cm-1": 280, "symmetry": "Eg", "relative_intensity": null, "raman_active": true, "kinetic_energy": "S 95%", "motion": "stretches In–S"}, {"frequency_cm-1": 282, "symmetry": "A2g", "relative_intensity": null, "raman_active": false, "kinetic_energy": "S 96%", "motion": "stretches In–S"}, {"frequency_cm-1": 284, "symmetry": "Eu (⊥ c)", "relative_intensity": 1, "raman_active": false, "kinetic_energy": "S 94%", "motion": "stretches In–S"}, {"frequency_cm-1": 286, "symmetry": "A1g", "relative_intensity": null, "raman_active": true, "kinetic_energy": "S 97%", "motion": "stretches In–S"}, {"frequency_cm-1": 289, "symmetry": "A2u (∥ c)", "relative_intensity": 0, "raman_active": false, "kinetic_energy": "S 98%", "motion": "stretches In–S"}, {"frequency_cm-1": 291, "symmetry": "A1u", "relative_intensity": null, "raman_active": false, "kinetic_energy": "S 99%", "motion": "stretches In–S"}, {"frequency_cm-1": 298, "symmetry": "Eg", "relative_intensity": null, "raman_active": true, "kinetic_energy": "S 97%", "motion": "stretches In–S and Bi–S"}, {"frequency_cm-1": 302, "symmetry": "Eg", "relative_intensity": null, "raman_active": true, "kinetic_energy": "S 96%", "motion": "stretches In–S"}, {"frequency_cm-1": 308, "symmetry": "A1u", "relative_intensity": null, "raman_active": false, "kinetic_energy": "S 87%", "motion": "stretches In–S"}, {"frequency_cm-1": 311, "symmetry": "A2g", "relative_intensity": null, "raman_active": false, "kinetic_energy": "S 90%", "motion": "stretches In–S"}, {"frequency_cm-1": 313, "symmetry": "A2u (∥ c)", "relative_intensity": 0, "raman_active": false, "kinetic_energy": "S 96%", "motion": "stretches In–S"}, {"frequency_cm-1": 319, "symmetry": "A2g", "relative_intensity": null, "raman_active": false, "kinetic_energy": "S 99%", "motion": "stretches In–S"}, {"frequency_cm-1": 319, "symmetry": "A1g", "relative_intensity": null, "raman_active": true, "kinetic_energy": "S 97%", "motion": "stretches In–S and Bi–S"}]}, "structure": {"cell": {"a": 6.765, "c": 18.208}, "sites": [["Bi", "4c", 0, 0, 0.146], ["In", "4d", "1/3", "2/3", 0.0199], ["In", "4d", "1/3", "2/3", 0.3154], ["S", "6f", 0.32, 0, 0.25], ["S", "12g", 0.0343, 0.3829, 0.919]], "relaxed_in": "r²SCAN", "starting_structure": "a calculated one from the Alexandria database"}, "ground_state": {"method": "r²SCAN", "program": "dft", "energy_above_hull_meV_per_atom": 54, "magnetic_order": "none"}, "notes_on_the_results": {"notes": ["The Born charges, as means over directions and each element's atoms, are 5.08 for Bi, 4.07 for In and −2.94 for S. A line's dipole needn't follow from the mean Born charges, since their principal values run from −4.34 to −1.53 for S.", "The remaining notes are on the crystal's structure and ground state.", "Another structure of this formula, a measured one (COD 2107395) in space group P2_1/m, lies 48 meV per atom below the crystal.", "The ground state's band edges weren't searched for again with spin–orbit coupling, so its gap with that may be too wide."]}, "run_times": {"this_property": ["r²SCAN DFPT Γ-point phonons, permittivity and Born charges with their ground state (30 atoms, 36 k-points, further k-points of its own for the field's response): 2.3 min on 16 vCPUs (AMD EPYC)."]}}